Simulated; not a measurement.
{"series": "Guests making the same hops into vacancies of amorphous Ni₆₀Nb₄₀, in which only the guest changes", "guest": "Ag", "host": "amorphous Ni₆₀Nb₄₀", "what": "One Ag atom on a site of Nb or Ni, hopping into a vacancy of that site's element beside it. A real glass needn't diffuse by vacancies, which can close up, above all when it's warm.", "method": "Plane-wave PAW DFT in our DFT code, in neutral cells at the host's own lattice, with a Gaussian smearing of 0.1 eV and no vibrational terms. r²SCAN relaxed the atoms to about 0.025 eV/Å, and ran climbing-image elastic bands to 0.06, at the one k-point (¼, ¼, ¼) and without the program's default test that a top has only one unstable direction. Its energies are single points with a search for lower electronic states, on a shifted 2×2×2 mesh, with a smooth cutoff centred on 510 eV, and are extrapolated to no smearing. PBEsol and RPBE have the same structures, scaled to the host's volume in that functional, with no relaxation or search of their own, so a very low barrier can come out negative. They start from r²SCAN's state, or for a foreign guest from V to Ni afresh, with a moment on it.", "search": "The learned potential PET-MAD-S 1.6 tried 96 random vacancies, each with up to three of its nearest like atoms. 64 stayed open at both ends of a hop with a barrier, and each took its easiest such hop. r²SCAN ran 12 of them for the host's own atom, and these are among those that it confirmed. So they aren't a fair sample of all its sites, and probably favour that atom over a guest. A guest starts from that atom's band. The potential also relaxed three bowed paths for it, and r²SCAN ran the lowest that went another way, if that was about as low. Other neighbours' hops, and the vacancy's way back round the guest, weren't tried.", "definitions": "The substitution energy is that of exchanging a host atom for the guest, with both elements as reservoirs. It and the binding count from any lower state to which the host relaxed once its atom was put back (host_settled_by_eV). A vacancy's formation energy is against its own element too. The binding is positive where the guest makes the vacancy cheaper to form. The barrier is the path's top over its start. The activation over the host's own atom is the guest's barrier, less that atom's on the same hop and less the binding. An element's reference is its crystal, relaxed in each functional: face-centred cubic Ag; body-centred cubic Nb; face-centred cubic Ni (μB an atom: 0.7 in r²SCAN, 0.6 in PBEsol, 0.7 in RPBE). A rate is (kT/h) exp(−barrier/kT), with that prefactor assumed, for a guest that is already at the start. It ignores the hop back, and so is no rate of diffusion. Neighbours lie within 0.45 Å of the sum of the two covalent radii. Charges and volumes are Bader's, and are null where the program warned of unstable basins at or beside the guest, and for Be, whose charges proved erratic. Moments are Hirshfeld's, and in a host that is otherwise no magnet a small one on the cell alone may be an artefact. atoms_near lists those within 3.6 Å of the guest, by their x, y and z from it in Å. band is at the one k-point, and gives each image's distance of the guest from its start in Å, and its energy in eV. Of the other bands, an unfinished one was usually stopped as too high, so its top is no saddle, and one to no well ends under 0.05 eV below its top. band's_warnings are the program's own codes. estimated_change_at_a_relaxed_volume_eV comes from the pressures and the bulk modulus, and isn't included in any value.", "lab_check": "This missed its check. In 14 cases in glasses of metals alone, changes between guests in the main method's mean activation over the host's own atom were set against those in measured activation energies of diffusion (Hahn et al., 1987; Dörner and Mehrer, 1991; Sharma et al., 1994; Faupel et al., 2003). They were off by a mean of 0.28 eV, or 99% of their measured size, and 3 of the 6 over 0.3 eV had the right sign. No barrier, binding, substitution energy or vacancy's energy was checked by itself.", "known_errors": "Sites differ, and one guest's barriers in one host scatter by a median 60% of their mean. A missed path leaves a barrier too high. Twice as many bowed paths from another seed moved 48 barriers by a mean of 0.000 eV (0.0% of their mean size). Going from the one k-point to the mesh moved 1309 barriers of voids and vacancies by a mean of 0.05 eV (5% of their mean size), and a 3×3×3 mesh then moved 16 voids' barriers by a mean of 0.02 eV (1% of their mean size). VASP's r²SCAN, on the same structures, differed from 23 barriers by a mean of 0.005 eV (0.5% of their mean size). The test of a top's order left 13 voids' barriers unchanged, 12 of them in metallic glasses. Three more, in trial cells of nitrides, gave no comparison, as the repeat found a lower start. No larger cell was tried.", "the_host": {"cells": "3 periodic cells with no surface, chosen from four or five for a low energy and no strong Bragg peak, though so small a cell can be partly ordered or demixed. Learned potentials quenched them from the melt (NEP89, under 1 GPa, at about 1, 2 and 6 K/ps). The learned PET-MAD-S 1.6 annealed each briefly and kept whichever of 580 or more local disturbances, swaps of unlike atoms among them, lowered it, and r²SCAN relaxed it to about zero stress. Such a glass can still settle further, and a deposited film can be more porous, less pure or crystalline.", "atoms_in_a_cell": {"Nb": 40, "Ni": 60}, "in_r²SCAN_without_spin": {"density_g_cm3": 8.9, "one_cell's_rough_bulk_modulus_GPa": 210, "states_at_the_Fermi_level_per_eV_and_atom": 0.9, "mean_Bader_charges_e": {"Nb": 0.94, "Ni": -0.62}}}, "over_the_hops": {"on_Nb_sites": {"substitution_energy_eV": {"count": 2, "mean": {"r²SCAN": 0.95, "PBEsol": 0.8, "RPBE": 0.86}, "r²SCAN's_range": [0.8, 1.09], "r²SCAN's_standard_error": 0.15, "methods'_agreement_beyond_0.05_eV": {"on_each_member's_sign": {"agree": 2, "disagree": 0}, "on_each_pair's_order": {"agree": 1, "disagree": 0}}}, "binding_to_the_vacancy_eV": {"count": 2, "mean": {"r²SCAN": -0.07, "PBEsol": -0.08, "RPBE": -0.03}, "r²SCAN's_range": [-0.18, 0.05], "r²SCAN's_standard_error": 0.12, "methods'_agreement_beyond_0.05_eV": {"on_each_member's_sign": {"agree": 1, "disagree": 0, "too_close_to_tell": 1}, "on_each_pair's_order": {"agree": 1, "disagree": 0}}}, "barrier_eV": {"count": 2, "mean": {"r²SCAN": 0.68, "PBEsol": 0.79, "RPBE": 0.69}, "r²SCAN's_range": [0.63, 0.72], "r²SCAN's_standard_error": 0.05, "methods'_agreement_beyond_0.05_eV": {"on_each_member's_sign": {"agree": 2, "disagree": 0}, "on_each_pair's_order": {"agree": 1, "disagree": 0}}}, "activation_over_the_host's_own_atom_eV": {"count": 2, "mean": {"r²SCAN": -0.05, "PBEsol": 0.01, "RPBE": -0.13}, "r²SCAN's_range": [-0.15, 0.04], "r²SCAN's_standard_error": 0.1, "methods'_agreement_beyond_0.05_eV": {"on_each_member's_sign": {"agree": 1, "disagree": 0, "too_close_to_tell": 1}, "on_each_pair's_order": {"agree": 1, "disagree": 0}}}}, "on_Ni_sites": {"substitution_energy_eV": {"count": 2, "mean": {"r²SCAN": 1.63, "PBEsol": 1.55, "RPBE": 1.58}, "r²SCAN's_range": [1.54, 1.72], "r²SCAN's_standard_error": 0.09, "methods'_agreement_beyond_0.05_eV": {"on_each_member's_sign": {"agree": 2, "disagree": 0}, "on_each_pair's_order": {"agree": 1, "disagree": 0}}}, "binding_to_the_vacancy_eV": {"count": 1, "mean": {"r²SCAN": 0.26, "PBEsol": 0.24, "RPBE": 0.24}, "methods'_agreement_beyond_0.05_eV": {"on_each_member's_sign": {"agree": 1, "disagree": 0}}}, "barrier_eV": {"count": 1, "mean": {"r²SCAN": 0.09, "PBEsol": 0.11, "RPBE": 0.06}, "methods'_agreement_beyond_0.05_eV": {"on_each_member's_sign": {"agree": 1, "disagree": 0}}}, "activation_over_the_host's_own_atom_eV": {"count": 1, "mean": {"r²SCAN": -0.53, "PBEsol": -0.48, "RPBE": -0.47}, "methods'_agreement_beyond_0.05_eV": {"on_each_member's_sign": {"agree": 1, "disagree": 0}}}}}, "hops": [{"hop": 1, "cell": 1, "between_sites_of": "Nb", "barrier_eV": {"r²SCAN": 0.72, "PBEsol": 0.84, "RPBE": 0.75}, "end_over_start_eV": {"r²SCAN": -0.06, "PBEsol": 0.01, "RPBE": 0.1}, "substitution_energy_eV": {"r²SCAN": 0.8, "PBEsol": 0.65, "RPBE": 0.74}, "binding_to_the_vacancy_eV": {"r²SCAN": 0.05, "PBEsol": 0.02, "RPBE": 0.08}, "activation_over_the_host's_own_atom_eV": {"r²SCAN": -0.15, "PBEsol": -0.07, "RPBE": -0.24}, "barrier_of_the_host's_own_atom_eV": {"r²SCAN": 0.83, "PBEsol": 0.89, "RPBE": 0.91}, "vacancy's_formation_energy_with_no_guest_eV": {"r²SCAN": 2.83, "PBEsol": 2.92, "RPBE": 2.54}, "log10_of_the_hop's_rate_per_s": {"100 °C": {"r²SCAN": 3.1, "PBEsol": 1.5, "RPBE": 2.7, "spread": 1.6}, "400 °C": {"r²SCAN": 7.7, "PBEsol": 6.8, "RPBE": 7.5, "spread": 0.9}}, "in_r²SCAN": {"with_no_vacancy": {"distance_from_the_site_Å": 0.1, "neighbours": {"Nb": {"count": 8, "shortest_Å": 2.85, "mean_Å": 3.01}, "Ni": {"count": 7, "shortest_Å": 2.74, "mean_Å": 2.88}}, "charge_e": -0.51, "volume_Å³": 17.9, "moment_μB": 0.0}, "at_the_start": {"neighbours": {"Nb": {"count": 7, "shortest_Å": 2.77, "mean_Å": 3.01}, "Ni": {"count": 7, "shortest_Å": 2.71, "mean_Å": 2.88}}, "charge_e": -0.44, "volume_Å³": 18.5, "moment_μB": 0.0, "atoms_near": "Ni 2.10 -0.76 1.55; Ni -1.92 1.54 -1.25; Nb 0.43 0.75 -2.63; Ni 1.37 -2.49 -0.15; Nb -0.28 -2.23 1.79; Nb 1.43 1.89 1.67; Ni -1.67 -0.74 -2.25; Ni 2.27 1.70 -0.71; Ni 0.27 0.17 2.97; Nb -2.95 -0.51 0.03; Nb -1.81 1.95 1.44; Ni 0.45 -1.91 -2.34; Ni -1.96 -0.42 2.51; Nb -1.31 -2.86 -0.82; Nb -0.26 3.25 -0.25"}, "at_the_top": {"neighbours": {"Nb": {"count": 3, "shortest_Å": 2.77, "mean_Å": 3.0}, "Ni": {"count": 4, "shortest_Å": 2.57, "mean_Å": 2.62}}, "charge_e": -0.27, "volume_Å³": 20.1, "moment_μB": 0.0, "atoms_near": "Ni 0.92 -0.77 2.27; Ni 0.16 -2.54 0.40; Ni 1.21 2.28 -0.42; Ni -0.80 -1.82 -1.82; Nb -1.09 0.92 -2.37; Nb 0.27 1.93 2.15; Ni 1.52 1.30 -2.67; Nb -1.42 -1.97 2.29; Ni 1.43 -2.54 -1.66; Ni 2.60 -1.93 0.97; Nb 3.19 0.59 1.45; Nb -1.51 3.21 0.22"}, "moving_most_across_the_top": "the guest", "at_the_end": {"neighbours": {"Nb": {"count": 4, "shortest_Å": 2.83, "mean_Å": 3.06}, "Ni": {"count": 9, "shortest_Å": 2.61, "mean_Å": 2.75}}, "charge_e": -0.31, "volume_Å³": 18.0, "moment_μB": 0.0}, "jump_Å": 2.72, "neighbours_left_behind": 8, "other_atoms_that_moved_over_1_Å": [], "band": [[0.0, 0.0], [0.1, 0.07], [0.1, 0.1], [0.2, 0.17], [0.8, 0.47], [1.3, 0.7], [2.4, 0.26], [2.5, 0.16], [2.6, 0.04], [2.7, -0.03]], "moved_with_spin": false, "rise_in_the_cell's_pressure_from_start_to_top_GPa": 0.52, "estimated_change_at_a_relaxed_volume_eV": {"barrier": 0.02}}}, {"hop": 2, "cell": 1, "between_sites_of": "Nb", "barrier_eV": {"r²SCAN": 0.63, "PBEsol": 0.73, "RPBE": 0.63}, "end_over_start_eV": {"r²SCAN": 0.1, "PBEsol": 0.15, "RPBE": 0.14}, "substitution_energy_eV": {"r²SCAN": 1.09, "PBEsol": 0.96, "RPBE": 0.98}, "binding_to_the_vacancy_eV": {"r²SCAN": -0.18, "PBEsol": -0.19, "RPBE": -0.13}, "activation_over_the_host's_own_atom_eV": {"r²SCAN": 0.04, "PBEsol": 0.09, "RPBE": -0.02}, "barrier_of_the_host's_own_atom_eV": {"r²SCAN": 0.77, "PBEsol": 0.83, "RPBE": 0.78}, "vacancy's_formation_energy_with_no_guest_eV": {"r²SCAN": 2.2, "PBEsol": 2.27, "RPBE": 2.02}, "log10_of_the_hop's_rate_per_s": {"100 °C": {"r²SCAN": 4.4, "PBEsol": 3.1, "RPBE": 4.4, "spread": 1.3}, "400 °C": {"r²SCAN": 8.4, "PBEsol": 7.7, "RPBE": 8.4, "spread": 0.7}}, "in_r²SCAN": {"with_no_vacancy": {"distance_from_the_site_Å": 0.1, "neighbours": {"Nb": {"count": 5, "shortest_Å": 2.77, "mean_Å": 2.97}, "Ni": {"count": 8, "shortest_Å": 2.54, "mean_Å": 2.72}}, "charge_e": -0.32, "volume_Å³": 16.4, "moment_μB": 0.0}, "at_the_start": {"neighbours": {"Nb": {"count": 4, "shortest_Å": 2.73, "mean_Å": 2.99}, "Ni": {"count": 11, "shortest_Å": 2.54, "mean_Å": 2.81}}, "charge_e": -0.26, "volume_Å³": 16.7, "moment_μB": 0.0, "atoms_near": "Ni 1.74 0.09 -1.84; Ni 0.29 -2.13 -1.37; Ni 1.48 -0.51 2.24; Nb -2.67 -0.01 0.60; Ni -1.40 2.37 -0.08; Ni -0.86 -0.60 2.55; Ni 1.03 2.57 0.08; Ni -0.39 -0.24 -2.84; Ni 2.19 -1.88 -0.07; Nb -0.39 1.93 2.16; Ni -2.07 -1.54 -1.41; Ni -1.57 -2.34 1.08; Nb 2.94 0.50 0.44; Ni -2.22 0.99 -1.93; Nb 0.25 2.27 -2.34"}, "at_the_top": {"neighbours": {"Nb": {"count": 3, "shortest_Å": 2.93, "mean_Å": 3.0}, "Ni": {"count": 6, "shortest_Å": 2.43, "mean_Å": 2.61}}, "charge_e": -0.23, "volume_Å³": 18.4, "moment_μB": 0.0, "atoms_near": "Ni -1.25 0.29 2.06; Ni 1.90 -1.01 -1.19; Ni -0.20 -0.96 -2.30; Ni 1.25 1.09 2.07; Ni -2.18 -1.49 0.61; Ni 1.06 1.15 -2.48; Nb 2.46 1.55 -0.39; Nb -2.85 0.92 -0.26; Nb -0.67 2.73 1.22; Ni 3.06 -0.61 0.91; Ni -2.54 -0.46 -2.31; Ni 0.54 -3.33 -0.93"}, "moving_most_across_the_top": "the guest", "at_the_end": {"neighbours": {"Nb": {"count": 4, "shortest_Å": 2.93, "mean_Å": 3.08}, "Ni": {"count": 8, "shortest_Å": 2.48, "mean_Å": 2.65}}, "charge_e": -0.26, "volume_Å³": 17.1, "moment_μB": 0.0}, "jump_Å": 2.77, "neighbours_left_behind": 10, "other_atoms_that_moved_over_1_Å": [], "band": [[0.0, 0.0], [0.3, 0.16], [0.8, 0.43], [1.4, 0.54], [2.0, 0.43], [2.4, 0.17], [2.8, 0.05]], "moved_with_spin": false, "rise_in_the_cell's_pressure_from_start_to_top_GPa": 0.71, "estimated_change_at_a_relaxed_volume_eV": {"barrier": 0.04}}}, {"hop": 3, "cell": 2, "between_sites_of": "Ni", "barrier_eV": {"r²SCAN": 0.09, "PBEsol": 0.11, "RPBE": 0.06}, "end_over_start_eV": {"r²SCAN": -0.82, "PBEsol": -0.86, "RPBE": -0.74}, "substitution_energy_eV": {"r²SCAN": 1.54, "PBEsol": 1.48, "RPBE": 1.48}, "binding_to_the_vacancy_eV": {"r²SCAN": 0.26, "PBEsol": 0.24, "RPBE": 0.24}, "activation_over_the_host's_own_atom_eV": {"r²SCAN": -0.53, "PBEsol": -0.48, "RPBE": -0.47}, "barrier_of_the_host's_own_atom_eV": {"r²SCAN": 0.36, "PBEsol": 0.36, "RPBE": 0.3}, "vacancy's_formation_energy_with_no_guest_eV": {"r²SCAN": 2.02, "PBEsol": 2.16, "RPBE": 1.91}, "log10_of_the_hop's_rate_per_s": {"100 °C": {"r²SCAN": 11.6, "PBEsol": 11.4, "RPBE": 12.0, "spread": 0.6}, "400 °C": {"r²SCAN": 12.4, "PBEsol": 12.3, "RPBE": 12.7, "spread": 0.4}}, "in_r²SCAN": {"with_no_vacancy": {"distance_from_the_site_Å": 0.1, "neighbours": {"Nb": {"count": 6, "shortest_Å": 2.64, "mean_Å": 2.87}, "Ni": {"count": 6, "shortest_Å": 2.5, "mean_Å": 2.66}}, "charge_e": -0.67, "volume_Å³": 17.1, "moment_μB": 0.0}, "at_the_start": {"neighbours": {"Nb": {"count": 6, "shortest_Å": 2.71, "mean_Å": 2.91}, "Ni": {"count": 5, "shortest_Å": 2.42, "mean_Å": 2.7}}, "charge_e": -0.67, "volume_Å³": 18.8, "moment_μB": 0.0, "atoms_near": "Ni 1.92 0.74 1.27; Ni -1.31 1.42 -1.76; Ni 2.40 0.49 -1.06; Nb -2.42 0.92 0.82; Ni 0.85 2.29 -1.18; Nb 0.57 -0.78 -2.54; Nb -1.39 -2.40 -0.09; Nb -0.41 -1.27 2.51; Nb 0.33 2.78 1.12; Ni -0.33 1.24 2.81; Nb -2.27 -0.64 -2.48"}, "at_the_top": {"neighbours": {"Nb": {"count": 5, "shortest_Å": 2.66, "mean_Å": 2.91}, "Ni": {"count": 4, "shortest_Å": 2.41, "mean_Å": 2.69}}, "charge_e": -0.56, "volume_Å³": 18.7, "moment_μB": 0.0, "atoms_near": "Ni 1.54 1.33 1.30; Ni 2.18 1.01 -1.02; Nb 0.26 -0.29 -2.63; Nb -1.84 -1.98 -0.04; Ni -1.38 1.67 -1.66; Nb -0.82 -0.81 2.57; Nb -2.50 1.27 0.73; Ni 0.60 2.76 -1.08; Ni 0.51 -2.79 -1.47; Ni 3.09 -0.66 1.05; Ni -0.66 1.72 2.84; Nb -0.03 3.27 1.15; Ni 0.03 -3.42 0.88"}, "moving_most_across_the_top": "the guest", "at_the_end": {"neighbours": {"Nb": {"count": 6, "shortest_Å": 2.75, "mean_Å": 2.95}, "Ni": {"count": 6, "shortest_Å": 2.49, "mean_Å": 2.64}}, "charge_e": -0.58, "volume_Å³": 17.6, "moment_μB": 0.0}, "jump_Å": 1.84, "neighbours_left_behind": 6, "other_atoms_that_moved_over_1_Å": [], "band": [[0.0, 0.0], [0.6, 0.11], [1.1, -0.11], [1.6, -0.61], [1.8, -0.73], [1.8, -0.73], [1.8, -0.73]], "moved_with_spin": false, "rise_in_the_cell's_pressure_from_start_to_top_GPa": -0.07, "estimated_change_at_a_relaxed_volume_eV": {"barrier": 0.0}}}, {"hop": 4, "cell": 3, "between_sites_of": "Ni", "no_barrier": "The guest hardly rests at its start, as its path rises by under 0.05 eV, on the band or in the single points.", "no_binding": "The pair falls from its start with hardly any barrier, so that is no resting place.", "substitution_energy_eV": {"r²SCAN": 1.72, "PBEsol": 1.62, "RPBE": 1.67}, "barrier_of_the_host's_own_atom_eV": {"r²SCAN": 0.3, "PBEsol": 0.25, "RPBE": 0.17}, "vacancy's_formation_energy_with_no_guest_eV": {"r²SCAN": 1.45, "PBEsol": 1.59, "RPBE": 1.39}, "in_r²SCAN": {"with_no_vacancy": {"distance_from_the_site_Å": 0.1, "neighbours": {"Nb": {"count": 7, "shortest_Å": 2.58, "mean_Å": 2.87}, "Ni": {"count": 4, "shortest_Å": 2.46, "mean_Å": 2.58}}, "charge_e": -0.73, "volume_Å³": 17.2, "moment_μB": 0.0}, "at_the_start": {"neighbours": {"Nb": {"count": 7, "shortest_Å": 2.62, "mean_Å": 2.86}, "Ni": {"count": 3, "shortest_Å": 2.45, "mean_Å": 2.57}}, "charge_e": -0.75, "volume_Å³": 18.4, "moment_μB": 0.0, "atoms_near": "Ni -0.67 -0.84 2.20; Nb 0.09 -2.17 -1.45; Nb -0.19 1.87 -1.83; Ni -2.21 0.22 -1.40; Ni 2.28 -0.75 -1.09; Nb 0.17 1.73 2.19; Nb 1.88 -0.86 1.93; Nb 2.36 1.60 -0.14; Nb -2.40 -1.53 0.43; Nb -0.12 -3.22 1.19; Ni -0.89 -0.69 -3.29"}}}], "run_times": ["r²SCAN relaxations and elastic bands in our DFT code, for a hop into a vacancy, 4 runs (99 atoms): 28 to 43 s each on one H200.", "searches for lower electronic states, and single points in r²SCAN, PBEsol and RPBE, in our DFT code, 7 runs (99 to 100 atoms): 40 to 126 s each on one H200.", "a search for paths on the learned potential PET-MAD-S 1.6, 4 runs (99 atoms): 522 to 903 s each on 4 vCPUs (AMD EPYC).", "r²SCAN relaxations and elastic bands in our DFT code, for a hop into a vacancy, 4 runs (99 atoms): 25 to 34 s each on one H100.", "searches for lower electronic states, and single points in r²SCAN, PBEsol and RPBE, in our DFT code, 8 runs (99 to 100 atoms): 41 to 142 s each on one H100.", "r²SCAN relaxations in our DFT code, of a guest on the host's site, 4 runs (100 atoms): 321 to 445 s each on 8 vCPUs (Intel Xeon).", "r²SCAN relaxation of an element's crystal in our DFT code, 3 runs (1 atoms): 7 to 9 s each on 8 vCPUs (AMD EPYC).", "PBEsol relaxation of an element's crystal in our DFT code, 3 runs (1 atoms): 6 to 7 s each on 8 vCPUs (AMD EPYC).", "RPBE relaxation of an element's crystal in our DFT code, 3 runs (1 atoms): 6 to 8 s each on 8 vCPUs (AMD EPYC)."]}